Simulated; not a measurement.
{"series": "The resistivity of foreign atoms on the Ni site of NiAl", "what_changes": "the foreign element", "about": "These values are gathered from the members' own records, and the series may have further members that aren't given here. A pair of members is compared in the methods that have both. The methods disagree on it if two put it in opposite orders, each by more than any stated margin, and it's otherwise too close to tell if one is within that margin. Signs are counted likewise. A percentage is null where the mean size is within the margin. Agreement between methods doesn't show that they're right.", "quantities": [{"quantity": "the added resistivity in the dilute limit, in µΩ·cm per at.%, as a mean over directions", "methods_and_checks": ["The cold residual resistivity of a lone relaxed defect, by plane-wave PAW DFT, with no spin–orbit coupling. This method passed its lab check on elemental metals. The main method differed from the measured residual resistivities of 67 solutes and vacancies, in 12 elemental metals, by 30% on average, where our limit for passing is 35%. The 6 vacancies were off by a factor of 1.6 on average (5 too high), and the 12 solutes in cobalt by a factor of 1.6 on average (11 too low). The worst was a magnetic solute, too low by a factor of 4.9 in r²SCAN, but within a quarter in three other functionals. The main method differed from 6 less certain values, among them Ru's only two, by a factor of 2.3 on average. We found no measurement for Rh, Ir or a compound."], "members": [{"member": "H bound to a vacancy on the Ni site", "r²SCAN": 5.33, "PBEsol": 5.05, "RPBE": 5.13, "LAK": 5.53}, {"member": "B", "r²SCAN": 5.15, "PBEsol": 5.06, "RPBE": 5.1, "LAK": 5.3}, {"member": "C bound to a vacancy on the Ni site", "r²SCAN": 13.0, "PBEsol": 12.8, "RPBE": 12.9, "LAK": 13.2}, {"member": "N bound to a vacancy on the Ni site", "r²SCAN": 13.4, "PBEsol": 13.3, "RPBE": 13.4, "LAK": 13.5}, {"member": "O bound to a vacancy on the Ni site", "r²SCAN": 12.0, "PBEsol": 11.8, "RPBE": 11.8, "LAK": 12.4}, {"member": "F bound to a vacancy on the Ni site", "r²SCAN": 10.7, "PBEsol": 10.2, "RPBE": 10.2, "LAK": 11.1}, {"member": "Mg", "r²SCAN": 3.1, "PBEsol": 2.91, "RPBE": 2.85, "LAK": 3.3}, {"member": "Si", "note": "In r²SCAN it lies 0.2 eV above two separate defects, Si on the Al site and Al on the Ni site, so it's probably only metastable against parting into those.", "r²SCAN": 4.52, "PBEsol": 4.39, "RPBE": 4.41, "LAK": 4.66}, {"member": "P", "r²SCAN": 8.28, "PBEsol": 8.15, "RPBE": 8.37, "LAK": 8.52}, {"member": "S", "r²SCAN": 12.8, "PBEsol": 12.6, "RPBE": 12.8, "LAK": 13.1}, {"member": "Cl", "r²SCAN": 15.1, "PBEsol": 14.8, "RPBE": 14.9, "LAK": 15.4}, {"member": "Ar", "r²SCAN": 14.8, "PBEsol": 14.5, "RPBE": 14.2, "LAK": 15.1}, {"member": "Ti", "note": "It has a moment only in r²SCAN, and r²SCAN tends to overstate metals' moments.", "r²SCAN": 16.0, "PBEsol": 18.9, "RPBE": 18.7}, {"member": "V", "note": "The functionals differ widely here. A magnetic defect's scattering depends on how near each puts its spin-split levels to the Fermi level, so the first one's value is no surer than the others'.", "r²SCAN": 9.42, "PBEsol": 13.1, "RPBE": 11.3}, {"member": "Cr", "note": "The functionals differ widely here. A magnetic defect's scattering depends on how near each puts its spin-split levels to the Fermi level, so the first one's value is no surer than the others'.", "r²SCAN": 7.74, "PBEsol": 12.8, "RPBE": 10.1}, {"member": "Mn", "note": "It has a moment only in r²SCAN, PBEsol and RPBE, and r²SCAN tends to overstate metals' moments.", "r²SCAN": 8.23, "PBEsol": 12.7, "RPBE": 11.1}, {"member": "Fe", "note": "It has a moment only in r²SCAN and RPBE, and r²SCAN tends to overstate metals' moments.", "r²SCAN": 3.49, "PBEsol": 5.44, "RPBE": 4.31}, {"member": "Co", "note": "Its final runs have a smearing of 0.03 eV, in place of our usual 0.1, unless this note says otherwise. It has a moment only in r²SCAN, and r²SCAN tends to overstate metals' moments.", "r²SCAN": 1.89, "PBEsol": 1.65, "RPBE": 1.69}, {"member": "Cu", "r²SCAN": 0.735, "PBEsol": 0.689, "RPBE": 0.709, "LAK": 0.805}, {"member": "Zn", "r²SCAN": 1.59, "PBEsol": 1.51, "RPBE": 1.52, "LAK": 1.72}, {"member": "Ga", "r²SCAN": 2.55, "PBEsol": 2.45, "RPBE": 2.45, "LAK": 2.7}, {"member": "Ge", "r²SCAN": 4.36, "PBEsol": 4.26, "RPBE": 4.31, "LAK": 4.51}, {"member": "Zr", "note": "Its r²SCAN energy of formation is about 0.3 eV lower than in the small cell, and so may not have converged. In r²SCAN it lies 0.2 eV above two separate defects, Zr on the Al site and Al on the Ni site, so it's probably only metastable against parting into those.", "r²SCAN": 19.5, "PBEsol": 19.6, "RPBE": 19.3, "LAK": 19.3}, {"member": "Nb", "r²SCAN": 19.7, "PBEsol": 19.6, "RPBE": 19.7, "LAK": 19.7}, {"member": "Mo", "r²SCAN": 12.7, "PBEsol": 13.0, "RPBE": 13.1, "LAK": 12.1}, {"member": "Ru", "r²SCAN": 5.93, "PBEsol": 5.81, "RPBE": 5.82, "LAK": 6.08}, {"member": "Rh", "r²SCAN": 2.34, "PBEsol": 2.24, "RPBE": 2.18, "LAK": 2.5}, {"member": "Pd", "note": "The small cell's value is 30% lower, so the large one's may not have converged.", "r²SCAN": 0.283, "PBEsol": 0.271, "RPBE": 0.262, "LAK": 0.305}, {"member": "Ag", "note": "The small cell's value is 31% lower, so the large one's may not have converged.", "r²SCAN": 0.764, "PBEsol": 0.639, "RPBE": 0.707, "LAK": 1.0}, {"member": "In", "note": "The small cell's value is 28% lower, so the large one's may not have converged.", "r²SCAN": 2.09, "PBEsol": 1.96, "RPBE": 1.96, "LAK": 2.33}, {"member": "Sn", "note": "The small cell's value is 22% lower, so the large one's may not have converged. Its r²SCAN energy of formation is about 0.3 eV lower than in the small cell, and so may not have converged. In r²SCAN it lies 0.4 eV above two separate defects, Sn on the Al site and Al on the Ni site, so it's probably only metastable against parting into those.", "r²SCAN": 3.37, "PBEsol": 3.22, "RPBE": 3.22, "LAK": 3.59}, {"member": "Sb", "note": "The small cell's value is 16% lower, so the large one's may not have converged. Its r²SCAN energy of formation is about 0.4 eV lower than in the small cell, and so may not have converged. In r²SCAN it lies 0.5 eV above two separate defects, Sb on the Al site and Al on the Ni site, so it's probably only metastable against parting into those.", "r²SCAN": 5.36, "PBEsol": 5.21, "RPBE": 5.27, "LAK": 5.59}, {"member": "Hf", "note": "In r²SCAN it lies 0.4 eV above two separate defects, Hf on the Al site and Al on the Ni site, so it's probably only metastable against parting into those.", "r²SCAN": 17.5, "PBEsol": 17.8, "RPBE": 17.3, "LAK": 17.0}, {"member": "Ta", "r²SCAN": 21.1, "PBEsol": 20.9, "RPBE": 21.0, "LAK": 21.3}, {"member": "W", "r²SCAN": 14.5, "PBEsol": 14.7, "RPBE": 14.9, "LAK": 14.4}, {"member": "Re", "r²SCAN": 9.49, "PBEsol": 9.72, "RPBE": 9.8, "LAK": 9.32}, {"member": "Ir", "r²SCAN": 3.44, "PBEsol": 3.34, "RPBE": 3.28, "LAK": 3.63}, {"member": "Pt", "note": "Spin–orbit coupling, which these values lack, raises the small cell's by 26%.", "r²SCAN": 0.912, "PBEsol": 0.881, "RPBE": 0.826, "LAK": 0.985}], "agreement": {"margin": 0.1, "PBEsol against r²SCAN": {"on_each_member's_sign": {"agree": 38, "disagree": 0}, "on_each_pair's_order": {"agree": 668, "disagree": 20, "too_close_to_tell": 15}, "mean_difference": 0.389, "mean_absolute_difference_as_percent_of_the_mean_size": 7.5, "mean_absolute_difference_in_changes_between_members_as_percent_of_their_mean_size": 14.6}, "RPBE against r²SCAN": {"on_each_member's_sign": {"agree": 38, "disagree": 0}, "on_each_pair's_order": {"agree": 681, "disagree": 8, "too_close_to_tell": 14}, "mean_difference": 0.203, "mean_absolute_difference_as_percent_of_the_mean_size": 5.1, "mean_absolute_difference_in_changes_between_members_as_percent_of_their_mean_size": 9.8}, "LAK against r²SCAN": {"on_each_member's_sign": {"agree": 32, "disagree": 0}, "on_each_pair's_order": {"agree": 489, "disagree": 1, "too_close_to_tell": 6}, "mean_difference": 0.112, "mean_absolute_difference_as_percent_of_the_mean_size": 2.5, "mean_absolute_difference_in_changes_between_members_as_percent_of_their_mean_size": 3.0}}}]}